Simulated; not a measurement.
{"pair": "H–Ca", "atomic_numbers": [1, 20], "series": ["Short-range repulsion between H and another atom", "Short-range repulsion between Ca and another atom"], "about": "The energy of two neutral atoms as they're pushed together, over that of the separate atoms in the same method. It sets how an ion scatters and slows in plasma etching, sputtering and implantation. Each value is that of the lowest electronic state found with the nuclei at rest. A real collision can be too fast to stay in that state, and can eject electrons, and in a solid the neighbours change the last few eV.", "method": "All-electron calculations in PySCF, spin-unrestricted, with scalar relativity (spin-free X2C), Gaussian nuclei, density fitting and no spin–orbit coupling. The basis is Dyall's uncontracted all-electron triple-zeta one, to which we added even-tempered diffuse functions, and d and f functions in its gaps. It has no counterpoise correction. Of the functionals, r²SCAN is the main one, and only ωB97M-V has a term for dispersion.", "search": "At each distance r²SCAN searched the spins and the numbers of filled σ, π, δ and φ orbitals, in the like double-zeta basis, with real orbitals and the symmetry C2v. It moved one electron at a time, tried the neighbouring distances' configurations and orbitals, and tried opposite spins on the two atoms. The other methods ranked up to twelve of its configurations within 2 eV of its lowest, in that basis. Its own lowest few and each of theirs were then run in the triple-zeta basis, where each method gives its lowest. They all start from r²SCAN's orbitals, so they can miss a state that it puts higher or lacks, as where Hartree–Fock would part the two spins further, or slide into another of the same symmetry. No solution's stability was tested, so one may be a saddle point, and too high. For each free atom, up to eight within 2 eV were run in every method. A d-block atom was also run from every high-spin filling of its s and d orbitals, and of their hybrids. Under about 100 eV, Hartree–Fock then made a like search of its own for the pair, and gives the lower of its two results. MP2 and CCSD(T) weren't run on that search's states.", "correlated_methods": "CCSD(T) is unrestricted MP2 in the triple-zeta basis, plus the difference between CCSD(T) and MP2 in the double-zeta one, without its highest empty orbitals. For the pair it's the lowest over the configurations that are lowest in r²SCAN, ωB97M-V or MP2. A run with an amplitude over 0.6 has broken down, and isn't counted, for the pair or for an atom. CCSD(T) also needs the same Hartree–Fock determinant in both bases. So under 100 eV it isn't given where a jump in the difference between their MP2 correlation energies suggests otherwise, as at about 0.2% of points. MP2 and CCSD(T) correlate all 21 electrons.", "formulas": "ZBL, Kr–C and Molière aren't calculations of this pair. They're the general screened Coulomb formulas that simulators of sputtering and implantation use, with the last two on Firsov's screening length, as in SDTrimSP's manual (Mutzke et al., report IPP 2019-02).", "numerical_checks": "A sample of 89 pairs was searched again, about twice as widely. Atoms with open d shells are the hardest to search, and there is one such atom in 39 of those pairs, and two in 14. Of the sample's 1845 distances, the second search was over 0.05 eV lower at 5 (at worst by 0.08 eV, for Mg–La at 2.2 Å, or 4% of its energy of 2.11 eV), and the first at 4 (at worst by 0.12 eV, for Br–Zr at 2 Å, or 7.1% of its energy of -1.67 eV). At 24 test geometries of 12 pairs, a much finer grid, exact integrals on the same density, and dropping fewer nearly dependent functions each moved r²SCAN's repulsion by at most 0.004 eV, and at most 0.7%.", "lab_check": "This sort of pair hasn't been checked against measurements, which we have only for pairs of noble gases. Pairs of noble gases missed our check against 26 curves of 14 pairs, which were fitted to the scattering of fast beams between 1954 and 1974, and mostly come from one review (Leonas, Sov. Phys. Usp. 15, 266 (1973)). At the middles of those curves, from 0.4 to 78 eV, r²SCAN's closest approach is off by a mean 5.4% (the mark was 5%, the signed mean is +3.7% and the worst 13%), CCSD(T)'s by 5.4% and the ZBL formula's by 9.7%. In its changes between pairs, of a mean 0.61 Å, r²SCAN is off by 21% (the mark was a third), with the right sign in 219 of the 222 over 0.1 Å.", "doubts": ["Some of these results are doubtful; see the notes after them."], "free_atoms_in_r²SCAN": {"H": {"spin": 1, "highest_filled_level_eV": -8.03}, "Ca": {"spin": 0, "highest_filled_level_eV": -3.83}}, "energies_eV": [{"distance_Å": 0.05, "r²SCAN": 4120.0, "LDA": 4120.3, "PBE0": 4120.5, "ωB97M-V": 4120.8, "Hartree–Fock": 4122.3, "MP2": 4121.2, "CCSD(T)": 4121.0, "ZBL": 4121.9, "Kr–C": 4235.4, "Molière": 4032.5}, {"distance_Å": 0.07, "r²SCAN": 2638.1, "LDA": 2638.1, "PBE0": 2638.4, "ωB97M-V": 2638.7, "Hartree–Fock": 2640.2, "MP2": 2639.1, "CCSD(T)": 2638.9, "ZBL": 2624.3, "Kr–C": 2707.6, "Molière": 2575.0}, {"distance_Å": 0.1, "r²SCAN": 1579.7, "LDA": 1579.6, "PBE0": 1579.9, "ωB97M-V": 1580.1, "Hartree–Fock": 1581.6, "MP2": 1580.5, "CCSD(T)": 1580.2, "ZBL": 1567.6, "Kr–C": 1622.9, "Molière": 1546.6}, {"distance_Å": 0.125, "r²SCAN": 1120.3, "LDA": 1120.1, "PBE0": 1120.4, "ωB97M-V": 1120.5, "Hartree–Fock": 1122.0, "MP2": 1120.9, "CCSD(T)": 1120.7, "ZBL": 1109.6, "Kr–C": 1151.2, "Molière": 1099.4}, {"distance_Å": 0.15, "r²SCAN": 836.8, "LDA": 836.4, "PBE0": 836.9, "ωB97M-V": 837.0, "Hartree–Fock": 838.6, "MP2": 837.3, "CCSD(T)": 837.1, "ZBL": 823.6, "Kr–C": 856.7, "Molière": 819.4}, {"distance_Å": 0.2, "r²SCAN": 519.4, "LDA": 518.6, "PBE0": 519.6, "ωB97M-V": 519.7, "Hartree–Fock": 521.6, "MP2": 520.3, "CCSD(T)": 520.1, "ZBL": 497.3, "Kr–C": 521.5, "Molière": 500.0}, {"distance_Å": 0.25, "r²SCAN": 351.1, "LDA": 350.2, "PBE0": 351.3, "ωB97M-V": 351.4, "Hartree–Fock": 354.0, "MP2": 352.2, "CCSD(T)": 352.0, "ZBL": 324.9, "Kr–C": 344.9, "Molière": 332.0}, {"distance_Å": 0.3, "r²SCAN": 247.5, "LDA": 246.7, "PBE0": 247.7, "ωB97M-V": 247.8, "Hartree–Fock": 250.2, "MP2": 248.6, "CCSD(T)": 248.4, "ZBL": 223.6, "Kr–C": 240.8, "Molière": 233.6}, {"distance_Å": 0.35, "r²SCAN": 178.1, "LDA": 177.4, "PBE0": 178.4, "ωB97M-V": 178.4, "Hartree–Fock": 180.6, "MP2": 179.2, "CCSD(T)": 179.0, "ZBL": 159.7, "Kr–C": 174.7, "Molière": 171.6}, {"distance_Å": 0.4, "r²SCAN": 129.9, "LDA": 129.4, "PBE0": 130.2, "ωB97M-V": 130.2, "Hartree–Fock": 132.3, "MP2": 131.0, "CCSD(T)": 130.8, "ZBL": 117.3, "Kr–C": 130.3, "Molière": 130.2}, {"distance_Å": 0.45, "r²SCAN": 96.02, "LDA": 95.6, "PBE0": 96.3, "ωB97M-V": 96.27, "Hartree–Fock": 98.2, "MP2": 97.04, "CCSD(T)": 96.87, "ZBL": 88.22, "Kr–C": 99.42, "Molière": 101.4}, {"distance_Å": 0.5, "r²SCAN": 71.9, "LDA": 71.53, "PBE0": 72.18, "ωB97M-V": 72.15, "Hartree–Fock": 73.98, "MP2": 72.92, "CCSD(T)": 72.73, "ZBL": 67.61, "Kr–C": 77.18, "Molière": 80.53}, {"distance_Å": 0.6, "r²SCAN": 42.14, "LDA": 41.8, "PBE0": 42.4, "ωB97M-V": 42.42, "Hartree–Fock": 44.1, "MP2": 43.19, "CCSD(T)": 42.95, "ZBL": 41.59, "Kr–C": 48.49, "Molière": 53.19}, {"distance_Å": 0.7, "r²SCAN": 26.3, "LDA": 25.97, "PBE0": 26.55, "ωB97M-V": 26.61, "Hartree–Fock": 28.16, "MP2": 27.33, "CCSD(T)": 27.19, "ZBL": 26.85, "Kr–C": 31.8, "Molière": 36.66}, {"distance_Å": 0.8, "r²SCAN": 16.98, "LDA": 16.66, "PBE0": 17.31, "ωB97M-V": 17.49, "Hartree–Fock": 19.04, "MP2": 18.14, "CCSD(T)": 17.88, "ZBL": 17.99, "Kr–C": 21.57, "Molière": 26.02}, {"distance_Å": 0.9, "r²SCAN": 11.12, "LDA": 10.79, "PBE0": 11.45, "ωB97M-V": 11.7, "Hartree–Fock": 13.25, "MP2": 12.23, "CCSD(T)": 12.09, "ZBL": 12.41, "Kr–C": 15.03, "Molière": 18.84}, {"distance_Å": 1.0, "r²SCAN": 7.182, "LDA": 6.88, "PBE0": 7.52, "ωB97M-V": 7.776, "Hartree–Fock": 9.222, "MP2": 8.268, "CCSD(T)": 8.156, "ZBL": 8.756, "Kr–C": 10.72, "Molière": 13.86}, {"distance_Å": 1.1, "r²SCAN": 4.385, "LDA": 4.126, "PBE0": 4.722, "ωB97M-V": 4.967, "Hartree–Fock": 6.274, "MP2": 5.423, "CCSD(T)": 5.326, "ZBL": 6.297, "Kr–C": 7.781, "Molière": 10.31}, {"distance_Å": 1.2, "r²SCAN": 2.341, "LDA": 2.131, "PBE0": 2.673, "ωB97M-V": 2.893, "Hartree–Fock": 4.038, "MP2": 3.316, "CCSD(T)": 3.224, "ZBL": 4.6, "Kr–C": 5.74, "Molière": 7.736}, {"distance_Å": 1.3, "r²SCAN": 0.838, "LDA": 0.68, "PBE0": 1.163, "ωB97M-V": 1.358, "Hartree–Fock": 2.335, "MP2": 1.744, "CCSD(T)": 1.65, "ZBL": 3.405, "Kr–C": 4.29, "Molière": 5.85}, {"distance_Å": 1.4, "r²SCAN": -0.255, "LDA": -0.366, "PBE0": 0.064, "ωB97M-V": 0.236, "Hartree–Fock": 1.058, "MP2": 0.583, "CCSD(T)": 0.485, "ZBL": 2.55, "Kr–C": 3.242, "Molière": 4.451}, {"distance_Å": 1.5, "r²SCAN": -1.03, "LDA": -1.101, "PBE0": -0.719, "ωB97M-V": -0.564, "Hartree–Fock": 0.122, "MP2": -0.254, "CCSD(T)": -0.356, "ZBL": 1.93, "Kr–C": 2.474, "Molière": 3.405}], "closest_approach": {"about": "The turning point of a head-on collision with that energy in the centre-of-mass frame, by interpolating each method's energies.", "values": [{"energy_eV": 1, "distance_Å": {"r²SCAN": 1.288, "LDA": 1.275, "PBE0": 1.313, "ωB97M-V": 1.329, "Hartree–Fock": 1.405, "MP2": 1.361, "CCSD(T)": 1.353, "ZBL": 1.75, "Kr–C": 1.855, "Molière": 1.977}, "formulas'_errors_in_%_of_r²SCAN's_distance": {"ZBL": 35.9, "Kr–C": 44.1, "Molière": 53.6}, "of_the_methods_but_Hartree–Fock": {"spread_in_%_of_r²SCAN's_distance": 6.7, "against_ZBL": "all stop the atoms closer together"}}, {"energy_eV": 3, "distance_Å": {"r²SCAN": 1.164, "LDA": 1.153, "PBE0": 1.182, "ωB97M-V": 1.194, "Hartree–Fock": 1.258, "MP2": 1.218, "CCSD(T)": 1.213, "ZBL": 1.343, "Kr–C": 1.428, "Molière": 1.548}, "formulas'_errors_in_%_of_r²SCAN's_distance": {"ZBL": 15.4, "Kr–C": 22.7, "Molière": 32.9}, "of_the_methods_but_Hartree–Fock": {"spread_in_%_of_r²SCAN's_distance": 5.6, "against_ZBL": "all stop the atoms closer together"}}, {"energy_eV": 10, "distance_Å": {"r²SCAN": 0.925, "LDA": 0.917, "PBE0": 0.933, "ωB97M-V": 0.939, "Hartree–Fock": 0.978, "MP2": 0.952, "CCSD(T)": 0.949, "ZBL": 0.961, "Kr–C": 1.021, "Molière": 1.11}, "formulas'_errors_in_%_of_r²SCAN's_distance": {"ZBL": 3.9, "Kr–C": 10.4, "Molière": 20.1}, "of_the_methods_but_Hartree–Fock": {"spread_in_%_of_r²SCAN's_distance": 3.7, "against_ZBL": "all stop the atoms closer together"}}, {"energy_eV": 30, "distance_Å": {"r²SCAN": 0.671, "LDA": 0.669, "PBE0": 0.673, "ωB97M-V": 0.673, "Hartree–Fock": 0.685, "MP2": 0.679, "CCSD(T)": 0.678, "ZBL": 0.674, "Kr–C": 0.715, "Molière": 0.758}, "formulas'_errors_in_%_of_r²SCAN's_distance": {"ZBL": 0.4, "Kr–C": 6.5, "Molière": 12.9}, "of_the_methods_but_Hartree–Fock": {"spread_in_%_of_r²SCAN's_distance": 1.5, "against_ZBL": "they disagree on the sign"}}, {"energy_eV": 100, "distance_Å": {"r²SCAN": 0.4431, "LDA": 0.4424, "PBE0": 0.4436, "ωB97M-V": 0.4436, "Hartree–Fock": 0.4469, "MP2": 0.4449, "CCSD(T)": 0.4446, "ZBL": 0.4276, "Kr–C": 0.4489, "Molière": 0.4528}, "formulas'_errors_in_%_of_r²SCAN's_distance": {"ZBL": -3.5, "Kr–C": 1.3, "Molière": 2.2}, "of_the_methods_but_Hartree–Fock": {"spread_in_%_of_r²SCAN's_distance": 0.6, "against_ZBL": "all stop the atoms farther apart"}}, {"energy_eV": 300, "distance_Å": {"r²SCAN": 0.272, "LDA": 0.2716, "PBE0": 0.2721, "ωB97M-V": 0.2721, "Hartree–Fock": 0.2733, "MP2": 0.2725, "CCSD(T)": 0.2724, "ZBL": 0.2602, "Kr–C": 0.2687, "Molière": 0.2637}, "formulas'_errors_in_%_of_r²SCAN's_distance": {"ZBL": -4.3, "Kr–C": -1.2, "Molière": -3.0}, "of_the_methods_but_Hartree–Fock": {"spread_in_%_of_r²SCAN's_distance": 0.3, "against_ZBL": "all stop the atoms farther apart"}}, {"energy_eV": 1000, "distance_Å": {"r²SCAN": 0.1343, "LDA": 0.1343, "PBE0": 0.1343, "ωB97M-V": 0.1343, "Hartree–Fock": 0.1344, "MP2": 0.1343, "CCSD(T)": 0.1343, "ZBL": 0.1333, "Kr–C": 0.1365, "Molière": 0.1327}, "formulas'_errors_in_%_of_r²SCAN's_distance": {"ZBL": -0.7, "Kr–C": 1.6, "Molière": -1.2}, "of_the_methods_but_Hartree–Fock": {"spread_in_%_of_r²SCAN's_distance": 0.0, "against_ZBL": "all stop the atoms farther apart"}}, {"energy_eV": 3000, "distance_Å": {"r²SCAN": 0.0637, "LDA": 0.0637, "PBE0": 0.0637, "ωB97M-V": 0.0637, "Hartree–Fock": 0.0637, "MP2": 0.0637, "CCSD(T)": 0.0637, "ZBL": 0.0635, "Kr–C": 0.0649, "Molière": 0.0626}, "formulas'_errors_in_%_of_r²SCAN's_distance": {"ZBL": -0.3, "Kr–C": 1.9, "Molière": -1.8}, "of_the_methods_but_Hartree–Fock": {"spread_in_%_of_r²SCAN's_distance": 0.0, "against_ZBL": "all stop the atoms farther apart"}}]}, "momentum_transfer_cross_section": {"about": "The classical scattering integral of 1 − cos θ over the impact area, at that energy in the centre-of-mass frame, by our own quadrature. A calculated curve counts only where it's positive, so the pair's attraction is left out. The nuclear stopping is the energy that the moving atom loses to one at rest, integrated over the impact area, and so is that area times half its loss in a head-on collision. It's for the elements' mean masses, and leaves out electronic stopping.", "values": [{"energy_eV": 100, "area_Å²": {"r²SCAN": 0.831, "LDA": 0.828, "PBE0": 0.834, "ωB97M-V": 0.833, "Hartree–Fock": 0.852, "MP2": 0.841, "CCSD(T)": 0.839, "ZBL": 0.794, "Kr–C": 0.886, "Molière": 0.947}, "formulas'_errors_in_%_of_r²SCAN's_area": {"ZBL": -4.4, "Kr–C": 6.5, "Molière": 13.9}, "nuclear_stopping": {"H on Ca": {"energy_in_the_laboratory_eV": 103, "eV_Å²": {"r²SCAN": 4.08, "ZBL": 3.9}}, "Ca on H": {"energy_in_the_laboratory_eV": 4076, "eV_Å²": {"r²SCAN": 162.0, "ZBL": 155.0}}}}, {"energy_eV": 300, "area_Å²": {"r²SCAN": 0.351, "LDA": 0.35, "PBE0": 0.352, "ωB97M-V": 0.352, "Hartree–Fock": 0.356, "MP2": 0.353, "CCSD(T)": 0.353, "ZBL": 0.32, "Kr–C": 0.348, "Molière": 0.345}, "formulas'_errors_in_%_of_r²SCAN's_area": {"ZBL": -8.9, "Kr–C": -1.1, "Molière": -1.8}, "nuclear_stopping": {"H on Ca": {"energy_in_the_laboratory_eV": 308, "eV_Å²": {"r²SCAN": 5.17, "ZBL": 4.71}}, "Ca on H": {"energy_in_the_laboratory_eV": 12228, "eV_Å²": {"r²SCAN": 206.0, "ZBL": 187.0}}}}, {"energy_eV": 1000, "area_Å²": {"r²SCAN": 0.102, "LDA": 0.102, "PBE0": 0.102, "ωB97M-V": 0.102, "Hartree–Fock": 0.103, "MP2": 0.102, "CCSD(T)": 0.102, "ZBL": 0.0968, "Kr–C": 0.102, "Molière": 0.098}, "formulas'_errors_in_%_of_r²SCAN's_area": {"ZBL": -5.1, "Kr–C": 0.3, "Molière": -4.0}, "nuclear_stopping": {"H on Ca": {"energy_in_the_laboratory_eV": 1025, "eV_Å²": {"r²SCAN": 5.01, "ZBL": 4.75}}, "Ca on H": {"energy_in_the_laboratory_eV": 40760, "eV_Å²": {"r²SCAN": 199.0, "ZBL": 189.0}}}}, {"energy_eV": 3000, "area_Å²": {"r²SCAN": 0.0267, "LDA": 0.0267, "PBE0": 0.0267, "ωB97M-V": 0.0267, "Hartree–Fock": 0.0267, "MP2": 0.0267, "CCSD(T)": 0.0267, "ZBL": 0.0261, "Kr–C": 0.0274, "Molière": 0.0258}, "formulas'_errors_in_%_of_r²SCAN's_area": {"ZBL": -2.2, "Kr–C": 2.7, "Molière": -3.4}, "nuclear_stopping": {"H on Ca": {"energy_in_the_laboratory_eV": 3075, "eV_Å²": {"r²SCAN": 3.93, "ZBL": 3.84}}, "Ca on H": {"energy_in_the_laboratory_eV": 122280, "eV_Å²": {"r²SCAN": 156.0, "ZBL": 153.0}}}}]}, "electronic_states": {"about": "In r²SCAN. The screening is the energy as a share of the bare nuclei's repulsion. The spin is the excess of electrons with one spin over those with the other, or 2S. Where S² is well over S(S + 1), the determinant mixes several spin states, and its spin needn't be the true ground state's. Other methods' spins are given where their lowest configuration's differs. A dipole is positive if the second atom's end is. The next configuration's energy is over the lowest's, and is given only where one that was run lies within 1 eV. It has to differ in its numbers of σ, π, δ or φ electrons, or of doubly filled orbitals.", "values": [{"distance_Å": 0.05, "screening": 0.715, "electrons": "12 σ, 9 π", "spin": 1, "S²": 1.28, "highest_filled_level_eV": -3.81, "dipole_D": 0.41, "next_configuration_eV": 0.19, "starts_tried": 20}, {"distance_Å": 0.07, "screening": 0.641, "electrons": "12 σ, 9 π", "spin": 1, "S²": 1.31, "highest_filled_level_eV": -3.83, "dipole_D": 0.62, "next_configuration_eV": 0.15, "starts_tried": 19}, {"distance_Å": 0.1, "screening": 0.549, "electrons": "12 σ, 9 π", "spin": 1, "S²": 1.38, "highest_filled_level_eV": -3.77, "dipole_D": 0.73, "next_configuration_eV": 0.03, "starts_tried": 19}, {"distance_Å": 0.125, "screening": 0.486, "electrons": "12 σ, 9 π", "spin": 3, "S²": 3.75, "highest_filled_level_eV": -2.22, "dipole_D": 0.44, "spin_in_other_methods": {"LDA": 1, "PBE0": 1, "ωB97M-V": 1, "Hartree–Fock": 1, "MP2": 1, "CCSD(T)": 1}, "next_configuration_eV": 0.0, "starts_tried": 19}, {"distance_Å": 0.15, "screening": 0.436, "electrons": "13 σ, 8 π", "spin": 1, "S²": 0.76, "highest_filled_level_eV": -3.85, "dipole_D": 0.9, "next_configuration_eV": 0.02, "starts_tried": 19}, {"distance_Å": 0.2, "screening": 0.361, "electrons": "13 σ, 8 π", "spin": 1, "S²": 0.76, "highest_filled_level_eV": -3.58, "dipole_D": 0.82, "next_configuration_eV": 0.43, "starts_tried": 15}, {"distance_Å": 0.25, "screening": 0.305, "electrons": "13 σ, 8 π", "spin": 1, "S²": 0.76, "highest_filled_level_eV": -3.37, "dipole_D": 0.48, "starts_tried": 14}, {"distance_Å": 0.3, "screening": 0.258, "electrons": "13 σ, 8 π", "spin": 1, "S²": 0.76, "highest_filled_level_eV": -3.21, "dipole_D": 0.27, "starts_tried": 10}, {"distance_Å": 0.35, "screening": 0.216, "electrons": "13 σ, 8 π", "spin": 1, "S²": 0.76, "highest_filled_level_eV": -3.15, "dipole_D": 0.21, "starts_tried": 10}, {"distance_Å": 0.4, "screening": 0.18, "electrons": "13 σ, 8 π", "spin": 1, "S²": 0.76, "highest_filled_level_eV": -3.16, "dipole_D": 0.28, "starts_tried": 9}, {"distance_Å": 0.45, "screening": 0.15, "electrons": "13 σ, 8 π", "spin": 1, "S²": 0.76, "highest_filled_level_eV": -3.2, "dipole_D": 0.44, "starts_tried": 9}, {"distance_Å": 0.5, "screening": 0.125, "electrons": "13 σ, 8 π", "spin": 1, "S²": 0.76, "highest_filled_level_eV": -3.26, "dipole_D": 0.66, "starts_tried": 9}, {"distance_Å": 0.6, "screening": 0.0878, "electrons": "13 σ, 8 π", "spin": 1, "S²": 0.76, "highest_filled_level_eV": -3.4, "dipole_D": 1.2, "starts_tried": 11}, {"distance_Å": 0.7, "screening": 0.0639, "electrons": "13 σ, 8 π", "spin": 1, "S²": 0.76, "highest_filled_level_eV": -3.13, "dipole_D": 1.42, "starts_tried": 11}, {"distance_Å": 0.8, "screening": 0.0472, "electrons": "13 σ, 8 π", "spin": 1, "S²": 0.76, "highest_filled_level_eV": -3.36, "dipole_D": 1.11, "starts_tried": 13}, {"distance_Å": 0.9, "screening": 0.0348, "electrons": "13 σ, 8 π", "spin": 1, "S²": 0.75, "highest_filled_level_eV": -3.2, "dipole_D": 1.3, "starts_tried": 10}, {"distance_Å": 1.0, "screening": 0.0249, "electrons": "13 σ, 8 π", "spin": 1, "S²": 0.75, "highest_filled_level_eV": -3.08, "dipole_D": 1.24, "starts_tried": 9}, {"distance_Å": 1.1, "screening": 0.0167, "electrons": "13 σ, 8 π", "spin": 1, "S²": 0.75, "highest_filled_level_eV": -3.03, "dipole_D": 1.13, "starts_tried": 8}, {"distance_Å": 1.2, "screening": 0.00975, "electrons": "13 σ, 8 π", "spin": 1, "S²": 0.75, "highest_filled_level_eV": -3.03, "dipole_D": 1.09, "starts_tried": 8}, {"distance_Å": 1.3, "screening": 0.00378, "electrons": "13 σ, 8 π", "spin": 1, "S²": 0.75, "highest_filled_level_eV": -3.07, "dipole_D": 1.11, "starts_tried": 8}, {"distance_Å": 1.4, "screening": -0.00124, "electrons": "13 σ, 8 π", "spin": 1, "S²": 0.75, "highest_filled_level_eV": -3.12, "dipole_D": 1.19, "starts_tried": 8}, {"distance_Å": 1.5, "screening": -0.00537, "electrons": "13 σ, 8 π", "spin": 1, "S²": 0.75, "highest_filled_level_eV": -3.18, "dipole_D": 1.35, "starts_tried": 8}]}, "convergence_with_the_basis": [{"distance_Å": 0.07, "r²SCAN_eV": {"double_zeta": 2639.1, "triple_zeta": 2638.1, "quadruple_zeta": 2637.8}, "triple_over_quadruple_in_%": 0.0}, {"distance_Å": 0.25, "r²SCAN_eV": {"double_zeta": 351.6, "triple_zeta": 351.1, "quadruple_zeta": 351.0}, "triple_over_quadruple_in_%": 0.0}, {"distance_Å": 0.7, "r²SCAN_eV": {"double_zeta": 26.82, "triple_zeta": 26.3, "quadruple_zeta": 26.23}, "triple_over_quadruple_in_%": 0.3}, {"distance_Å": 1.2, "r²SCAN_eV": {"double_zeta": 2.456, "triple_zeta": 2.341, "quadruple_zeta": 2.326}, "triple_over_quadruple_in_%": 0.6}], "against_VASP": {"about": "How close VASP's PAW files can come. These are other runs than those above: r²SCAN without spin and with Fermi smearing of 0.3 eV, for the pair and its atoms, so that both codes treat spin and occupations alike. The values are free energies. VASP had its PBE-made files, a cubic box of 11 Å and the stated cutoff. Its error is against PySCF with all electrons, and includes those of its frozen cores, its overlapping spheres, its cutoff and its box, and that of PySCF's basis. The box's reached 3.5% in tests with Cs, at 3 eV. VASP's error is given as a percentage only where the all-electron repulsion is over 3 eV. A null is a run that didn't converge or finish, as VASP's may not where its spheres overlap far.", "values": [{"distance_Å": 0.3, "all_electrons_eV": 246.6, "VASP_eV": {"H and Ca_pv at 400 eV": 208.6, "H and Ca_sv at 400 eV": 219.5, "H_h_GW and Ca_sv_GW at 900 eV": 241.5}, "error_in_%": {"H and Ca_pv at 400 eV": -15.4, "H and Ca_sv at 400 eV": -11.0, "H_h_GW and Ca_sv_GW at 900 eV": -2.1}}, {"distance_Å": 0.35, "all_electrons_eV": 177.2, "VASP_eV": {"H and Ca_pv at 400 eV": 159.7, "H and Ca_sv at 400 eV": 164.1, "H_h_GW and Ca_sv_GW at 900 eV": 179.8}, "error_in_%": {"H and Ca_pv at 400 eV": -9.9, "H and Ca_sv at 400 eV": -7.4, "H_h_GW and Ca_sv_GW at 900 eV": 1.5}}, {"distance_Å": 0.4, "all_electrons_eV": 129.1, "VASP_eV": {"H and Ca_pv at 400 eV": 124.4, "H and Ca_sv at 400 eV": 126.1, "H_h_GW and Ca_sv_GW at 900 eV": 135.5}, "error_in_%": {"H and Ca_pv at 400 eV": -3.6, "H and Ca_sv at 400 eV": -2.3, "H_h_GW and Ca_sv_GW at 900 eV": 4.9}}, {"distance_Å": 0.45, "all_electrons_eV": 95.16, "VASP_eV": {"H and Ca_pv at 400 eV": 97.89, "H and Ca_sv at 400 eV": 99.02, "H_h_GW and Ca_sv_GW at 900 eV": 102.7}, "error_in_%": {"H and Ca_pv at 400 eV": 2.9, "H and Ca_sv at 400 eV": 4.1, "H_h_GW and Ca_sv_GW at 900 eV": 8.0}}, {"distance_Å": 0.5, "all_electrons_eV": 71.05, "VASP_eV": {"H and Ca_pv at 400 eV": 77.5, "H and Ca_sv at 400 eV": 78.69, "H_h_GW and Ca_sv_GW at 900 eV": 78.22}, "error_in_%": {"H and Ca_pv at 400 eV": 9.1, "H and Ca_sv at 400 eV": 10.8, "H_h_GW and Ca_sv_GW at 900 eV": 10.1}}, {"distance_Å": 0.6, "all_electrons_eV": 41.29, "VASP_eV": {"H and Ca_pv at 400 eV": 49.1, "H and Ca_sv at 400 eV": 50.12, "H_h_GW and Ca_sv_GW at 900 eV": 45.84}, "error_in_%": {"H and Ca_pv at 400 eV": 18.9, "H and Ca_sv at 400 eV": 21.4, "H_h_GW and Ca_sv_GW at 900 eV": 11.0}}, {"distance_Å": 0.7, "all_electrons_eV": 25.36, "VASP_eV": {"H and Ca_pv at 400 eV": 31.42, "H and Ca_sv at 400 eV": 31.94, "H_h_GW and Ca_sv_GW at 900 eV": 27.49}, "error_in_%": {"H and Ca_pv at 400 eV": 23.9, "H and Ca_sv at 400 eV": 25.9, "H_h_GW and Ca_sv_GW at 900 eV": 8.4}}, {"distance_Å": 0.8, "all_electrons_eV": 16.11, "VASP_eV": {"H and Ca_pv at 400 eV": 20.11, "H and Ca_sv at 400 eV": 20.04, "H_h_GW and Ca_sv_GW at 900 eV": 16.93}, "error_in_%": {"H and Ca_pv at 400 eV": 24.8, "H and Ca_sv at 400 eV": 24.4, "H_h_GW and Ca_sv_GW at 900 eV": 5.1}}, {"distance_Å": 0.9, "all_electrons_eV": 10.27, "VASP_eV": {"H and Ca_pv at 400 eV": 12.66, "H and Ca_sv at 400 eV": 12.26, "H_h_GW and Ca_sv_GW at 900 eV": 10.54}, "error_in_%": {"H and Ca_pv at 400 eV": 23.3, "H and Ca_sv at 400 eV": 19.5, "H_h_GW and Ca_sv_GW at 900 eV": 2.7}}, {"distance_Å": 1.0, "all_electrons_eV": 6.321, "VASP_eV": {"H and Ca_pv at 400 eV": 7.641, "H and Ca_sv at 400 eV": 7.205, "H_h_GW and Ca_sv_GW at 900 eV": 6.395}, "error_in_%": {"H and Ca_pv at 400 eV": 20.9, "H and Ca_sv at 400 eV": 14.0, "H_h_GW and Ca_sv_GW at 900 eV": 1.2}}, {"distance_Å": 1.1, "all_electrons_eV": 3.518, "VASP_eV": {"H and Ca_pv at 400 eV": 4.214, "H and Ca_sv at 400 eV": 3.87, "H_h_GW and Ca_sv_GW at 900 eV": 3.522}, "error_in_%": {"H and Ca_pv at 400 eV": 19.8, "H and Ca_sv at 400 eV": 10.0, "H_h_GW and Ca_sv_GW at 900 eV": 0.1}}, {"distance_Å": 1.2, "all_electrons_eV": 1.468, "VASP_eV": {"H and Ca_pv at 400 eV": 1.853, "H and Ca_sv at 400 eV": 1.616, "H_h_GW and Ca_sv_GW at 900 eV": 1.452}}, {"distance_Å": 1.3, "all_electrons_eV": -0.037, "VASP_eV": {"H and Ca_pv at 400 eV": 0.21, "H and Ca_sv at 400 eV": 0.045, "H_h_GW and Ca_sv_GW at 900 eV": -0.057}}, {"distance_Å": 1.4, "all_electrons_eV": -1.129, "VASP_eV": {"H and Ca_pv at 400 eV": -0.94, "H and Ca_sv at 400 eV": -1.071, "H_h_GW and Ca_sv_GW at 900 eV": -1.148}}]}, "notes_on_the_results": {"doubts": ["At 0.8 Å a coupled-cluster amplitude is over 0.25, so one determinant describes the pair poorly, and MP2 and CCSD(T) are less sure there."]}, "run_times": ["a free atom's levels in PySCF, in r²SCAN and then Hartree–Fock, to choose its frozen core, 2 runs (1 atoms): 2 to 3 s each on 16 vCPUs (AMD EPYC).", "all-electron runs of a free atom in PySCF: a search of its configurations in r²SCAN, and then LDA, PBE0, ωB97M-V, Hartree–Fock, MP2 and CCSD(T), 2 runs (1 atoms): 9 to 37 s each on 16 vCPUs (AMD EPYC).", "all-electron runs of the pair at each distance in PySCF: a search of its configurations in r²SCAN, and then LDA, PBE0, ωB97M-V, Hartree–Fock, MP2 and CCSD(T) (2 atoms): 550 s on 16 vCPUs (Intel Xeon).", "a search of the pair's configurations, in all-electron Hartree–Fock in PySCF (2 atoms): 27 s on 16 vCPUs (AMD EPYC).", "all-electron r²SCAN single points without spin in PySCF, of the pair and its atoms (2 atoms): 19 s on 16 vCPUs (AMD EPYC)."]}